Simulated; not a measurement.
{"formula": "SrLa2O4", "space_group": "Fd-3m", "property": "surface energy and band edges", "of": {"face": "(1 1 0)", "terminations": ["O, with La at 0.20 Å beneath it as cut", "SrLaO2, with O at 1.62 Å beneath it as cut"]}, "method": {"name": "r²SCAN on a slab", "program": "dft"}, "notes": ["The cut breaks 10.6 La–O (2.44 Å) and 2.7 Sr–O (2.48 Å) bonds per nm², for the two new faces together.", "The slab's two sides differ, so its energy and stress are their means, and any pair of numbers is in the order of the terminations.", "The slab is bare and stoichiometric. A learned potential (PET-OMat) chose its cut.", "The remaining notes are on the crystal's structure and ground state.", "The gap in r²SCAN is typically 20 to 30% too narrow, by our tests."], "caution": "Some of these results are doubtful; see the notes after them.", "values": {"mean_surface_energy_J_per_m2": null, "ionisation_energy_eV": null, "electron_affinity_eV": null}, "structure": {"origin_choice": 2, "cell": {"a": 10.322}, "sites": [["Sr", "8a", 0.125, 0.125, 0.125], ["La", "16d", 0.5, 0.5, 0.5], ["O", "32e", 0.264, 0.264, 0.264]], "relaxed_in": "r²SCAN", "starting_structure": "a calculated one from the Materials Project", "slab": {"atoms": 70, "thickness_A": 18.2, "surface_cell": {"a": 7.3, "b": 10.32, "gamma": 90.0}}}, "ground_state": {"method": "r²SCAN", "program": "dft", "energy_above_hull_meV_per_atom": 72, "magnetic_order": "none"}, "notes_on_the_results": {"notes": ["As cut, the slab has an electric field inside, from a polar cut or from charge that passes between its sides, and it wasn't relaxed. Another termination of this face needn't have one. Such a field tilts a slab's levels, and makes its energy depend on its thickness. So its figures are unreliable, and none is given as a value.", "The remaining notes are on the crystal's structure and ground state.", "Another structure of this formula, one from the Materials Project in space group Pnma, lies 30 meV per atom below the crystal."], "on_the_method": {"known_error": "None applies, since it gives no value."}}, "run_times": {"this_property": ["The learned potential PET-OMat, first guess at the structure, which DFT may not use (14 atoms): 15 s on 4 vCPUs (AMD EPYC).", "The learned potential PET-OMat, screening and relaxations of candidate slabs, 3 runs (at most 128 atoms): from 2.1 min (1 face) to 5.6 min (7 faces) on 16 vCPUs, summing to 10 min.", "r²SCAN single point, 11 runs (cell with vacuum): from 19 s (56 atoms, 2 k-points) to 23 min (70 atoms, 48 k-points) on 16 vCPUs, summing to 50 min.", "r²SCAN single point, 5 runs: from 8 s (14 atoms, 42 k-points) to 3.0 min (14 atoms, 864 k-points) on 4 vCPUs (AMD EPYC), summing to 5.4 min.", "r²SCAN relaxation in a fixed cell, 6 runs (cell with vacuum): from 7.6 min (56 atoms, 6 k-points, 8 steps) to 32 min (140 atoms, 4 k-points, 9 steps) on 16 vCPUs (AMD EPYC), summing to 91 min.", "r²SCAN single point with band energies, 3 runs (cell with vacuum): from 6.1 min (84 atoms, 6 k-points, bands at 14 k-points) to 17 min (140 atoms, 4 k-points, bands at 12 k-points) on 16 vCPUs (AMD EPYC), summing to 33 min.", "r²SCAN single point with band energies (14 atoms, 3×3×3 k-mesh, bands at 1 k-point): 4 s on 4 vCPUs (AMD EPYC).", "HSE06 single point with band energies (14 atoms, 3×3×3 k-mesh, bands at 2 k-points): 23 s on 16 vCPUs (AMD EPYC).", "HSE06 single point (56 atoms, 2 k-points, cell with vacuum): 7.8 min on 16 vCPUs (AMD EPYC).", "HSE06 single point (84 atoms, 2 k-points, cell with vacuum): 22 min on 32 vCPUs (AMD EPYC).", "Together these used 63 vCPU-hours.", "These runs were for 4 cuts of its faces together."]}}